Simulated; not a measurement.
{"material": "amorphous SiO₂/largely crystalline HfO₂ with an oxide layer of 50% Be and 50% Sn", "family": "dipole layers between amorphous silica and largely crystalline hafnia", "design": {"dopant": "Sn", "codopant": "Be", "share": 50}, "added_cations_1e14_per_cm2": {"Be": 3.63, "Sn": 3.63}, "method": "Learned potentials made this structure. NEP89 quenched the two films, and PET-MAD relaxed them, and then, with every mass set to 25 u, melted the middle of the stack at 5000 K, held it at 3200 K for 4.5 ps, cooled it to 1400 K in 9 ps and then to 100 K, and relaxed it. r²SCAN at 500 eV (PAW, Γ point, dipole correction) then relaxed it for up to 12 steps, towards 0.12 eV/Å. Atoms tagged 0 stayed where the potentials put them, and those tagged 2 moved as one body. The undoped stacks' and crystalline oxides' values were calculated beforehand in the DFT code, with the same PAW files. A threshold shift is the vacuum step of a blank, which is the same stack with a layer of HfO₂, less this stack's.", "check_against_measurements": "This method missed its check: for six elements, differences between mean shifts were 0.32 V off, where 0.25 was allowed and predicting no change gives 0.44. That supports a large change's direction, and not its size. The other quantities are unchecked. No measured shift was compared for Be. No measured shift was compared for Sn.", "limits": "There is no silicon channel, gate metal or fixed charge, and the layer was put at the interface by hand. The potentials have no explicit long-range electrostatics. PET-MAD's energies favour large dipoles more than r²SCAN's do, so it probably exaggerates differences between layers. The slab's free faces can set its gap. The melt's height is fixed by an assumed volume for each oxide, which the added thickness mostly repeats.", "note": "This is one small glass. Its step scatters from glass to glass by 0.6 to 1.2 V, depending on the layer, so only the mean of many is a prediction. A state's shares are as the DFT code divides it among the atoms, and another division would give other shares.", "zero_of_the_shifts": "The blank only adds HfO₂ to HfO₂, which should shift nothing, yet its vacuum step lies 0.26 ± 0.05 V from that of the stack with no layer, for an unknown cause. So the zero of these shifts is unsure by about that much, and those from the blank were mostly more negative than the measured ones.", "threshold_shift_of_all_cells_V": {"mean": -0.002, "standard_error": 0.074, "cells": 120, "mean_from_the_stack_with_no_layer": 0.257}, "r2SCAN": {"vacuum_step_hafnia_less_silica_eV": -1.639, "slab_gap_eV": 2.46, "highest_filled_state_shares": {"O": 0.95, "Si": 0.01, "Hf": 0.03, "Sn": 0.01, "Be": 0.01}, "lowest_empty_state_shares": {"O": 0.53, "Si": 0.01, "Hf": 0.07, "Sn": 0.39, "Be": 0.0}, "threshold_shift_V": -0.202, "largest_force_left_eV_per_angstrom": 1.298, "dopants": {"Be": {"effective_coordination_number": 2.9, "oxygen_bond_angstrom": 1.564, "share_of_its_oxygens_on_Si": 0.5, "share_of_its_oxygens_on_Hf": 0.5}, "Sn": {"effective_coordination_number": 4.65, "oxygen_bond_angstrom": 2.026, "share_of_its_oxygens_on_Si": 0.32, "share_of_its_oxygens_on_Hf": 0.68}}, "Si_O_Si_bridges": 42, "oxygens_on_one_Si": 12, "O_O_bonds": 0}, "structure_from_the_learned_potentials": {"cell_angstrom": [10.5, 10.5, 29.0], "elements": "O Si O Si O O Si Si O Si O Si O O O O Si O O O O Si Si O O O Si O O O O O Si O O O O Si O O O O Si O O Si Si Si O O O Si O O Si O O O O O O Si Si O O O O O Si Si Si Si O Hf O O Hf O O O Hf Hf O O O Hf O Hf O Hf O O Hf O O O O Hf O O O O O Hf Hf O O Hf Hf O O Hf Hf O Hf O O Hf O O O O O O O O Hf O Hf O Hf O O O O O O Hf O O O Hf Hf Hf O Sn O O Sn Sn Be Be O O Be O Sn O O O O Be O O", "tags": "00111000011111000101011110011001010101110110101111110011011000000000001111222222211212111121222212111111212122222222212111122221112212121111211111111111111111111111", "positions_angstrom": [[10.264, 2.8, 5.76], [2.263, 7.018, 7.304], [4.768, 3.21, 13.794], [6.972, 9.023, 12.481], [3.582, 6.938, 11.56], [3.798, 2.827, 8.549], [10.419, 5.594, 7.799], [8.931, 3.667, 6.268], [3.517, 6.931, 6.301], [3.721, 7.068, 13.23], [5.93, 1.852, 10.085], [4.286, 2.159, 10.01], [7.813, 4.508, 12.091], [3.971, 0.524, 10.188], [2.628, 7.058, 8.884], [5.298, 7.05, 8.125], [6.586, 6.3, 8.717], [8.469, 9.668, 12.74], [7.691, 7.498, 8.782], [8.993, 6.41, 10.84], [1.378, 5.684, 7.121], [9.344, 0.522, 12.444], [4.468, 9.795, 14.134], [8.959, 2.775, 10.23], [10.463, 0.331, 11.228], [4.754, 1.205, 6.607], [3.985, 2.627, 6.944], [6.329, 9.744, 11.146], [4.198, 0.721, 13.376], [5.816, 10.239, 8.578], [1.142, 0.468, 6.39], [3.525, 8.681, 13.433], [9.658, 3.0, 8.83], [4.161, 9.713, 15.736], [2.437, 2.69, 6.396], [1.628, 0.78, 15.595], [10.167, 6.987, 8.576], [7.516, 5.994, 11.488], [3.813, 2.81, 11.394], [6.038, 9.368, 13.757], [7.506, 3.908, 5.482], [1.661, 8.686, 10.876], [5.602, 0.224, 10.096], [3.308, 9.922, 7.7], [10.231, 8.558, 17.057], [5.055, 7.336, 6.537], [0.489, 9.616, 10.272], [9.075, 7.486, 9.591], [6.482, 5.768, 10.246], [8.277, 1.744, 12.328], [9.52, 8.897, 10.132], [2.184, 2.23, 16.148], [1.452, 8.335, 6.796], [1.031, 9.946, 8.796], [2.284, 7.177, 10.552], [2.178, 2.365, 13.322], [5.306, 8.948, 6.314], [1.116, 6.185, 10.986], [5.075, 6.655, 14.077], [5.923, 6.235, 5.672], [10.247, 4.506, 8.982], [1.723, 9.815, 7.375], [6.281, 4.722, 6.243], [6.855, 5.044, 7.733], [4.933, 3.802, 6.315], [8.547, 2.899, 7.651], [9.44, 5.187, 6.578], [0.447, 2.175, 8.245], [0.943, 2.064, 6.675], [4.836, 10.209, 7.272], [3.727, 2.265, 12.977], [8.82, 3.207, 11.81], [9.974, 6.758, 13.253], [9.663, 8.924, 18.938], [0.585, 6.423, 23.454], [0.58, 8.864, 23.516], [9.334, 2.476, 23.093], [2.33, 6.472, 21.496], [4.08, 6.422, 23.453], [2.332, 1.224, 21.512], [2.33, 7.718, 23.085], [4.236, 4.148, 18.136], [3.896, 2.516, 19.342], [9.331, 9.197, 21.703], [5.888, 2.874, 17.762], [5.833, 2.476, 23.094], [4.147, 0.046, 19.82], [5.823, 1.374, 19.379], [5.97, 5.434, 17.951], [2.311, 6.688, 19.311], [5.828, 6.476, 21.495], [4.231, 5.06, 16.182], [0.584, 5.059, 21.978], [2.331, 3.942, 21.696], [7.582, 8.865, 23.518], [0.582, 3.621, 23.512], [7.584, 0.134, 19.969], [9.331, 7.72, 23.086], [7.503, 2.667, 19.616], [5.887, 0.055, 17.848], [9.287, 2.905, 17.795], [8.052, 7.68, 19.29], [9.316, 5.371, 18.397], [9.813, 7.37, 15.058], [4.082, 10.311, 21.994], [0.338, 10.497, 19.828], [9.334, 6.472, 21.499], [0.446, 4.049, 18.369], [7.583, 10.312, 21.996], [5.833, 3.947, 21.699], [7.583, 1.179, 23.471], [2.332, 2.474, 23.094], [0.582, 10.311, 21.995], [9.335, 3.942, 21.694], [7.585, 5.059, 21.975], [0.585, 1.177, 23.471], [4.08, 8.863, 23.514], [9.207, 1.508, 19.397], [4.083, 1.177, 23.469], [0.511, 2.574, 19.774], [4.134, 5.316, 19.788], [0.644, 9.121, 14.729], [2.283, 5.06, 17.851], [5.833, 9.201, 21.706], [7.585, 3.621, 23.509], [5.832, 1.228, 21.512], [5.831, 7.719, 23.085], [4.188, 7.853, 19.432], [6.06, 6.316, 15.825], [0.486, 6.139, 15.984], [4.081, 5.058, 21.977], [2.331, 9.197, 21.703], [7.896, 7.026, 15.49], [9.333, 1.223, 21.513], [9.008, 0.171, 17.88], [7.58, 6.424, 23.449], [7.446, 5.32, 19.916], [2.244, 1.246, 19.379], [0.758, 7.866, 19.442], [2.734, 7.716, 17.219], [4.081, 3.62, 23.51], [7.662, 4.091, 18.134], [4.318, 9.224, 17.879], [6.016, 6.878, 19.331], [10.384, 1.034, 13.611], [1.58, 9.202, 16.51], [10.249, 3.473, 12.471], [2.501, 6.246, 13.909], [5.656, 2.847, 15.529], [2.302, 5.433, 15.692], [8.755, 6.243, 19.628], [10.446, 6.304, 11.913], [5.757, 7.814, 17.338], [3.792, 2.39, 16.338], [0.695, 2.492, 13.152], [6.893, 1.35, 15.414], [7.448, 10.236, 16.447], [1.486, 3.58, 15.574], [1.679, 2.319, 17.708], [2.462, 10.24, 17.98], [7.097, 7.393, 12.24], [0.748, 0.155, 14.484], [6.924, 4.401, 15.876], [0.91, 5.228, 19.92]]}, "structure_after_r2SCAN": {"cell_angstrom": [10.5, 10.5, 29.0], "elements": "O Si O Si O O Si Si O Si O Si O O O O Si O O O O Si Si O O O Si O O O O O Si O O O O Si O O O O Si O O Si Si Si O O O Si O O Si O O O O O O Si Si O O O O O Si Si Si Si O Hf O O Hf O O O Hf Hf O O O Hf O Hf O Hf O O Hf O O O O Hf O O O O O Hf Hf O O Hf Hf O O Hf Hf O Hf O O Hf O O O O O O O O Hf O Hf O Hf O O O O O O Hf O O O Hf Hf Hf O Sn O O Sn Sn Be Be O O Be O Sn O O O O Be O O", "tags": "00111000011111000101011110011001010101110110101111110011011000000000001111222222211212111121222212111111212122222222212111122221112212121111211111111111111111111111", "positions_angstrom": [[10.264, 2.8, 5.76], [2.263, 7.018, 7.304], [4.645, 3.417, 13.641], [7.016, 9.076, 12.425], [3.541, 7.112, 11.504], [3.798, 2.827, 8.549], [10.419, 5.594, 7.799], [8.931, 3.667, 6.268], [3.517, 6.931, 6.301], [3.601, 7.297, 13.126], [5.942, 1.889, 10.056], [4.303, 2.198, 9.973], [7.767, 4.546, 12.096], [3.981, 0.573, 10.2], [2.628, 7.058, 8.884], [5.298, 7.05, 8.125], [6.586, 6.3, 8.717], [8.499, 9.721, 12.699], [7.691, 7.498, 8.782], [8.98, 6.38, 10.792], [1.378, 5.684, 7.121], [9.313, 0.606, 12.361], [4.533, 10.013, 13.968], [8.927, 2.803, 10.22], [10.399, 0.389, 11.136], [4.754, 1.205, 6.607], [3.985, 2.627, 6.944], [6.33, 9.796, 11.138], [4.33, 0.899, 13.173], [5.816, 10.239, 8.578], [1.142, 0.468, 6.39], [3.508, 8.911, 13.394], [9.658, 3.0, 8.83], [4.472, 10.024, 15.6], [2.437, 2.69, 6.396], [1.549, 0.788, 15.37], [10.167, 6.987, 8.576], [7.503, 6.026, 11.469], [3.799, 2.952, 11.276], [6.111, 9.478, 13.739], [7.506, 3.908, 5.482], [1.532, 8.66, 10.884], [5.603, 0.267, 10.074], [3.308, 9.922, 7.7], [9.842, 8.621, 16.841], [5.055, 7.336, 6.537], [0.424, 9.633, 10.238], [9.069, 7.486, 9.571], [6.456, 5.794, 10.25], [8.226, 1.809, 12.307], [9.46, 8.915, 10.105], [1.971, 2.321, 15.834], [1.452, 8.335, 6.796], [1.031, 9.946, 8.796], [2.221, 7.19, 10.509], [2.166, 2.32, 13.153], [5.306, 8.948, 6.314], [1.137, 6.119, 10.958], [4.956, 6.843, 13.918], [5.923, 6.235, 5.672], [10.247, 4.506, 8.982], [1.723, 9.815, 7.375], [6.281, 4.722, 6.243], [6.855, 5.044, 7.733], [4.933, 3.802, 6.315], [8.547, 2.899, 7.651], [9.44, 5.187, 6.578], [0.447, 2.175, 8.245], [0.943, 2.064, 6.675], [4.836, 10.209, 7.272], [3.709, 2.382, 12.813], [8.782, 3.268, 11.783], [9.907, 6.627, 13.158], [9.244, 9.132, 18.705], [0.232, 6.64, 23.161], [0.227, 9.082, 23.222], [8.981, 2.694, 22.8], [1.977, 6.689, 21.202], [3.727, 6.639, 23.159], [1.978, 1.442, 21.218], [1.978, 7.935, 22.791], [3.911, 4.476, 17.883], [3.511, 2.811, 19.07], [8.978, 9.414, 21.409], [5.534, 3.224, 17.548], [5.48, 2.694, 22.8], [3.723, 0.311, 19.572], [5.373, 1.782, 19.186], [5.639, 5.87, 17.65], [1.938, 6.897, 19.066], [5.475, 6.693, 21.202], [3.976, 5.195, 15.902], [0.231, 5.276, 21.684], [1.978, 4.16, 21.403], [7.229, 9.082, 23.224], [0.229, 3.838, 23.219], [7.366, 0.273, 19.67], [8.978, 7.938, 22.793], [7.162, 2.874, 19.334], [5.387, 0.439, 17.769], [8.923, 3.11, 17.484], [7.737, 7.861, 19.128], [8.972, 5.6, 18.163], [9.645, 7.411, 14.861], [3.729, 10.528, 21.7], [-0.099, 10.742, 19.424], [8.981, 6.69, 21.205], [0.095, 4.293, 18.022], [7.23, 10.53, 21.703], [5.48, 4.164, 21.405], [7.23, 1.396, 23.177], [1.979, 2.692, 22.8], [0.229, 10.528, 21.701], [8.982, 4.16, 21.401], [7.232, 5.276, 21.682], [0.232, 1.395, 23.177], [3.727, 9.08, 23.221], [8.807, 1.683, 19.056], [3.73, 1.394, 23.176], [0.13, 2.806, 19.432], [3.772, 5.583, 19.522], [0.429, 9.163, 14.561], [1.992, 5.248, 17.548], [5.48, 9.418, 21.413], [7.232, 3.839, 23.215], [5.479, 1.446, 21.218], [5.478, 7.936, 22.791], [3.96, 8.092, 19.164], [5.922, 6.536, 15.627], [0.212, 6.092, 15.852], [3.728, 5.276, 21.684], [1.978, 9.415, 21.41], [7.71, 7.232, 15.252], [8.98, 1.441, 21.219], [8.357, 0.153, 17.381], [7.227, 6.642, 23.155], [7.083, 5.523, 19.632], [1.838, 1.552, 19.097], [0.419, 8.125, 19.174], [2.491, 8.025, 17.058], [3.728, 3.837, 23.216], [7.358, 4.332, 17.843], [3.895, 9.538, 17.824], [5.778, 7.173, 19.151], [10.355, 1.146, 13.498], [1.149, 9.338, 16.415], [10.218, 3.59, 12.413], [2.334, 6.547, 13.789], [5.409, 3.013, 15.391], [2.042, 5.495, 15.374], [8.441, 6.423, 19.448], [10.43, 6.153, 11.834], [5.8, 8.418, 17.055], [3.552, 2.5, 16.105], [0.672, 2.622, 13.121], [6.696, 1.512, 15.278], [6.594, 10.335, 16.386], [1.269, 3.612, 15.111], [1.326, 2.531, 17.341], [2.07, 10.482, 17.778], [7.114, 7.452, 12.2], [0.698, 0.166, 14.255], [6.707, 4.596, 15.724], [0.582, 5.448, 19.592]]}, "run_times": ["melt and quench of 2 cells with the learned potential PET-MAD, 64 runs (164 atoms): 2,167 to 7,486 s each on 4 vCPUs (AMD EPYC, Intel Xeon).", "r²SCAN relaxation, 128 runs (164 atoms): 135 to 988 s each on 16 vCPUs (AMD EPYC, Intel Xeon).", "HSE06 single point, 4 runs (164 atoms): 730 to 1,393 s each on 16 vCPUs (AMD EPYC, Intel Xeon)."]}